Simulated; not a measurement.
{"formula": "GaPoCl", "space_group": "Pnnm", "property": "electric field gradients and quadrupole couplings", "method": {"name": "r²SCAN+rVV10", "program": "dft", "known_error": "In our tests on 74 crystals, 83 quadrupole couplings of various elements lay typically 10% from the measured ones, and within 25% four times in five, though small ones can be far off."}, "notes": ["The gradients are for atoms at rest. Vzz is the tensor's principal value of largest size. A coupling is the size of eQVzz/h, for the isotope's tabulated quadrupole moment Q (Stone, IAEA, INDC(NDS)-0833, 2021).", "Spin–orbit coupling is left out, which can move the gradients at and beside Po. In our tests it moved some heavy elements' by next to nothing, and Bi's in Bi₂Se₃ by over half.", "We haven't compared a gradient at Po with measurement, so the known error doesn't cover it.", "The remaining notes are on the crystal's structure and ground state.", "Nearly all the compounds of Po from which the hull is built are copies of like elements' compounds, so a missing competing phase is likelier than usual.", "Without spin–orbit coupling, the gap in r²SCAN+rVV10 of a compound of Pb, Bi or Po can be far wider than the real one, as it is in PbTe and Bi₂Te₃.", "With spin–orbit coupling a gap in r²SCAN+rVV10 is usually too narrow, so it needn't be nearer the real one than the gap without."], "structure": {"cell": {"a": 5.916, "b": 14.329, "c": 4.215}, "sites": [["Ga", "4g", 0.0072, 0.1879, 0], ["Po", "4g", 0.2298, 0.3536, 0], ["Cl", "4g", 0.2603, 0.0736, 0]], "relaxed_in": "r²SCAN+rVV10", "starting_structure": "a guess, made by putting other elements into another crystal's structure, with its cell estimated from like compounds, by learned potentials and a fit to DFT's volumes"}, "values": {"sites": {"Ga": {"Vzz_1e21_V_per_m2": -1.39, "asymmetry": 0.35, "isotope": "69Ga", "quadrupole_coupling_size_MHz": 5.76, "highest_NQR_line_MHz": 2.94}, "Po": {"Vzz_1e21_V_per_m2": -29.5, "asymmetry": 0.11}, "Cl": {"Vzz_1e21_V_per_m2": 15.7, "asymmetry": 0.01, "Vzz_axis": "towards a neighbouring Ga", "isotope": "35Cl", "quadrupole_coupling_size_MHz": 31.0, "highest_NQR_line_MHz": 15.5}}}, "ground_state": {"method": "r²SCAN+rVV10", "program": "dft", "energy_above_hull_meV_per_atom": 0, "magnetic_order": "none"}, "notes_on_the_results": {"notes": ["Among the atoms of Cl, Vzz lies along 2 different directions.", "By Löwdin's projections, Cl's p orbital along the axis of Vzz holds 1.63 electrons, and the two across it 1.91 each on average. These counts move charge from anions to cations, so they compare only between sites with like neighbours, and to about 0.03 electron. In our tests such counts followed large changes of a gradient, but not always those of about 10%."]}, "run_times": {"this_property": ["r²SCAN+rVV10 single point with electric field gradients (12 atoms, 112 k-points): 49 s on 4 vCPUs (Intel Xeon).", "r²SCAN+rVV10 single point (12 atoms, 112 k-points): 71 s on 4 vCPUs (Intel Xeon).", "Together these used 8.0 vCPU-minutes."]}}